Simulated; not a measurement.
{"formula": "Mn2RhIr9", "space_group": "P4/mmm", "property": "Mössbauer parameters", "of": {"nucleus": "193Ir"}, "method": {"name": "r²SCAN", "program": "dft", "known_error": "These runs use the DFT code's usual PAW data, as the ground state did."}, "notes": ["The hyperfine field rests on the calculated magnetic order, leaves out its orbital and dipolar parts, which can be as large, and isn't given as a value. It has hardly been tested at this nucleus, and may be several times off.", "Spin–orbit coupling is left out, which can move the gradients at and beside Ir. In our tests it moved some heavy elements' by next to nothing, and Bi's in Bi₂Se₃ by over half.", "The gradients are those of the magnetic state, whose order, uneven filling of the orbitals or slight distortion can give a site a gradient or an asymmetry that the structure's symmetry forbids.", "The remaining notes are on the crystal's structure and ground state.", "r²SCAN can give a metal moments that are too large, or that the real one lacks, and can choose the wrong order."], "values": {"sites": {"Ir1": {"isomer_shift_mm_per_s": 0.29, "quadrupole_splitting_mm_per_s": -0.34, "Vzz_1e21_V_per_m2": -2.22, "asymmetry": 0, "Vzz_axis": "along c", "contact_hyperfine_field_T": null}, "Ir2": {"isomer_shift_mm_per_s": 0.43, "quadrupole_splitting_mm_per_s": -0.56, "Vzz_1e21_V_per_m2": -3.62, "asymmetry": 0.19, "Vzz_axis": "at right angles to c", "contact_hyperfine_field_T": null}, "Ir3": {"isomer_shift_mm_per_s": 0.41, "quadrupole_splitting_mm_per_s": -1.22, "Vzz_1e21_V_per_m2": -7.92, "asymmetry": 0, "Vzz_axis": "along c", "contact_hyperfine_field_T": null}, "Ir4": {"isomer_shift_mm_per_s": 0.36, "quadrupole_splitting_mm_per_s": -0.67, "Vzz_1e21_V_per_m2": -4.33, "asymmetry": 0.19, "Vzz_axis": "at right angles to c", "contact_hyperfine_field_T": null}}, "mean_isomer_shift_mm_per_s": 0.38}, "structure": {"cell": {"a": 3.822, "c": 11.48}, "sites": [["Mn", "2g", 0, 0, 0.3335], ["Rh", "1a", 0, 0, 0], ["Ir", "1c", 0.5, 0.5, 0], ["Ir", "2e", 0, 0.5, 0.5], ["Ir", "2h", 0.5, 0.5, 0.3341], ["Ir", "4i", 0, 0.5, 0.1668]], "relaxed_in": "r²SCAN", "starting_structure": "a calculated one from the Alexandria database"}, "ground_state": {"method": "r²SCAN", "program": "dft", "energy_above_hull_meV_per_atom": 23, "magnetic_order": "antiferromagnetic"}, "notes_on_the_results": {"notes": ["The parameters are for atoms at rest. Velocities are for the γ ray of 73 keV. The splitting has the sign of eQVzz, for the ground level's tabulated quadrupole moment Q of +751 mb (Stone, IAEA, INDC(NDS)-0833, 2021). A site's number counts its element's sites in the structure's order.", "At Ir1 the calculation gives a contact hyperfine field of zero.", "At Ir2 the calculation gives a contact hyperfine field of zero.", "At Ir3 the calculation gives a contact hyperfine field of size 50.2 T.", "At Ir4 the calculation gives a contact hyperfine field of size 40.5 T.", "By Löwdin's projections in the DFT code, Ir2's d orbitals hold 7.95 electrons, and dxy + dx²−y² − (dxz + dyz)/2 − dz² is +0.12, with z along the axis of Vzz; Ir3's d orbitals hold 7.93 electrons, and dxy + dx²−y² − (dxz + dyz)/2 − dz² is +0.07, with z along the axis of Vzz; Ir4's d orbitals hold 7.89 electrons, and dxy + dx²−y² − (dxz + dyz)/2 − dz² is +0.03, with z along the axis of Vzz. These counts move charge from anions to cations, so they compare only between sites with like neighbours, and to about 0.03 electron. A positive imbalance makes Vzz more positive, but uneven p orbitals, which aren't counted, often outweigh it.", "The isomer shift is against Ir metal, from the density at the nucleus by a straight line that is fitted to the measured shifts of 7 sites. So few sites make the known error itself unsure, and five of them are complex ions, which we calculated in salts of our own choice."]}, "run_times": {"this_property": ["r²SCAN single point with electric field gradients (12 atoms, 1,152 k-points, spin-polarised): 1.9 min on 16 vCPUs (Intel Xeon).", "r²SCAN single point with electric field gradients on a coarser k-mesh as a check (12 atoms, 486 k-points, spin-polarised): 3.2 min on 4 vCPUs (Intel Xeon).", "r²SCAN single point (12 atoms, 486 k-points, spin-polarised): 64 s on 16 vCPUs (Intel Xeon).", "Together these used 60 vCPU-minutes."]}}